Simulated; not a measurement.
{"property": "hyperfine couplings of a paramagnetic defect, as ESR and ENDOR would see them", "host": "β-Si₃N₄", "formula": "Si3N4", "defect": "N on a site of Si", "symbol": "N_Si", "charge": 0, "spin_S": "1/2", "method": "Every coupling is calculated by DFT, and not measured, in the plane-wave PAW program VASP 6.6.1 (a patched build), with the tensors as in Szász, Hornos, Marsman and Gali (Phys. Rev. B 88, 075202). Each is under its method's name: the screened hybrid HSE06; DD-PBE0, an unscreened hybrid with a share of 1/ε∞ = 0.248 of exact exchange (with ε∞ from r²SCAN in our DFT code); the meta-GGA r²SCAN; or the GGA PBEsol. With less exact exchange a trapped carrier tends to spread further. The cell has 168 sites, on r²SCAN's lattice from our DFT code, with the Γ point alone, a cutoff of 400 eV and the PAW files N and Si_GW. The starting structure and the spin came from an earlier search over sites, shapes and spins, in r²SCAN and HSE06 in our DFT code. HSE06 relaxed it at that spin, aiming at forces under 0.05 eV/Å. Each method was then made self-consistent at that one structure and spin, from HSE06's orbitals. The contact term includes VASP's perturbative term for the core's polarisation at N, which VASP finds with a GGA's potential in every method. It leaves out the frozen core's polarisation at Si. The calculation is scalar-relativistic, with no spin–orbit coupling, and so has no g shift and no orbital term. It has no vibrations either. Nuclear spins, moments and abundances are from EasySpin's table, after Stone (IAEA INDC(NDS)-0658 and 0650).", "lab_check": "For nuclei other than transition-metal guests' own, the method passed its check against 73 measured couplings of 45 centres: HSE06's median error in a coupling's size was 7%, with 65 within 30%. DD-PBE0's was 7%, r²SCAN's 10% and PBEsol's 19%. HSE06's median error in 16 measured quadrupole couplings' sizes was 8%, and 58 of 71 centres had the point group of their source's model. Signs weren't checked, and many of the measured values were read from abstracts or from others' tables. Another 8 measured centres have no finished calculation.", "known_error": "In tests in HSE06 on a few centres, the largest coupling of the atom with the most spin changed by up to 7% in a cell twice as large (5 centres, in SiC, AlN, Si₃N₄ and HfO₂), by up to 3% with a higher cutoff and finer grids (9 centres), and by under 1% when relaxed further (10). In the first two of those tests, weaker couplings changed by up to 11% and 6%. All of those were at the Γ point. For five more centres in smaller cells of InGaZnO₄, In₂O₃ and ZnO, three of them at a mean-value point, the higher cutoff and finer grids changed none by over 4%. In narrower gaps the spin reaches further, and the errors are larger: for Se⁺ in Si, in PBEsol, 512 sites on a mesh changed the nearest Si's coupling by about 20%, and a weaker one by over a factor of two. Each PAW file was tested on a few small radicals or free ions, against all-electron X2C in PySCF in the same functional, with the coupling's operator by our own code. Each isotope below has VASP's error in a for the worst test with s-like spin, and for the worst with pure p or d spin, whose a comes from polarisation alone, where there was such a test. Those errors are percentages of the all-electron HSE06 value, and a positive one lies on the side away from zero. With p or d spin, much of r²SCAN's and PBEsol's difference from HSE06 in a is this error in the core's treatment, so b and the atoms' spins compare the functionals more fairly. The field gradients weren't tested in that way. Quadrupole couplings of B, Zn, Ga, Ge and In may be somewhat off. Searching 47 defects again, with three times the random moves, found a state that was over 0.1 eV lower at 5 of their 154 stable charges (3%), all in oxides.", "definitions": "Couplings are for H = S·A·I, with the state's whole spin S, and include the sign of the isotope's magnetic moment. The isotropic part a is the contact term. The axial part b is half of the dipolar principal value of largest size, so an axial tensor has a + 2b along its axis and a − b across it. At g = 2, 28.0 MHz splits a line by 1 mT. Vzz is the electric field gradient's principal value of largest size, and η is |Vxx − Vyy|/|Vzz|. In the methods other than HSE06, b and Vzz are from the principal values whose axes lie nearest to HSE06's. An atom's spin is the net spin, in electrons, of all the space that is nearer to it than to any other atom, so a vacancy's is shared among its neighbours. The parts by angular momentum are those within its PAW sphere, which misses much of a diffuse orbital and can take in some of a neighbour's. Places are in Å from the defect's middle. They and the axes are in the Cartesian frame of the primitive cell below. A small v is a vacancy.", "structure_in_HSE06": {"in_words": "One N lies 0.40 Å from a 4-fold site of Si, with 3 N at 1.41 to 1.44 Å.", "atoms_as_element_x_y_z_spin": ["N 0.00 0.00 0.00 0.46", "N -0.04 -1.40 0.18 0.13", "N -1.26 0.66 0.20 0.04", "N 0.83 0.52 -1.06 0.02", "N 1.13 0.63 1.91 0.19"]}, "spin_on_all_atoms_by_element": {"HSE06": {"N": 0.92, "Si": 0.08}, "DD-PBE0": {"N": 0.92, "Si": 0.08}, "r²SCAN": {"N": 0.92, "Si": 0.08}, "PBEsol": {"N": 0.9, "Si": 0.1}}, "isotopes": {"¹⁴N": {"I": "1", "γ/2π_MHz/T": 3.078, "Q_barn": 0.02044, "natural_abundance_percent": 99.632, "tests_on_radicals": {"with s-like spin": {"all_electron_a_in_HSE06_MHz": 127, "VASP's_error_percent": {"HSE06": 2, "r²SCAN": 13, "PBEsol": 5}}, "with pure p spin": {"all_electron_a_in_HSE06_MHz": 26.2, "VASP's_error_percent": {"HSE06": 6, "r²SCAN": 67, "PBEsol": 22}}, "VASP's_error_in_b_in_HSE06_percent": 3}}, "²⁹Si": {"I": "1/2", "γ/2π_MHz/T": -8.465, "natural_abundance_percent": 4.6832, "tests_on_radicals": {"with s-like spin": {"all_electron_a_in_HSE06_MHz": -416, "VASP's_error_percent": {"HSE06": 1, "r²SCAN": -5, "PBEsol": 2}}, "with pure p spin": {"all_electron_a_in_HSE06_MHz": -145, "VASP's_error_percent": {"HSE06": 3, "r²SCAN": -15, "PBEsol": 8}}, "VASP's_error_in_b_in_HSE06_percent": -1}}}, "about_the_shells": "No symmetry was imposed on the runs. The approximate point group has those of the crystal's operations that keep the nearby atoms within 0.07 Å (0.2 Å in a flexible network, if its bonds match), and the main spins and their couplings within 15%, in HSE06 or on a mesh if one was run. Spins and tensors are averaged over it, since the supercell and its k-point often have less symmetry than the defect. Where they split like nuclei by more than that, the group found is too low. A shell is the nuclei of one element that lie about as far from the defect's middle and whose principal values match within about 5% of the largest, by symmetry or by chance. Its values are their mean, and its place, neighbours and axis are those of one of them. Only the defect's own atoms, those with the most spin and the most strongly coupled are given, and none that lies nearly as close to the defect's image in the next cell. The values are for one frozen structure, whose spin can be gathered on fewer atoms than ESR finds. A real centre that hops or tunnels between like distortions shows their average, and one on another of the host's sites may differ.", "approximate_point_group": "C1", "shells": [{"nucleus": "¹⁴N", "count": 1, "role": "the defect's own and the one with the most spin in HSE06", "place_Å": "0.00 0.00 0.00", "neighbours": "3 N at 1.41 to 1.44 Å", "spin_on_each_atom": {"HSE06": 0.461, "DD-PBE0": 0.462, "r²SCAN": 0.437, "PBEsol": 0.385}, "spin_in_its_sphere_in_HSE06": {"s": 0.043, "p": 0.356}, "isotropic_a_MHz": {"HSE06": 117, "DD-PBE0": 117, "r²SCAN": 122, "PBEsol": 97.1}, "core's_part_of_a_in_HSE06_MHz": -28.9, "axial_b_MHz": {"HSE06": 29.6, "DD-PBE0": 29.6, "r²SCAN": 28.4, "PBEsol": 24.1}, "principal_values_in_HSE06_MHz": [176, 88.0, 87.5], "axis_of_b_in_HSE06": "0.52 0.30 0.80", "quadrupole_coupling_eQVzz/h_MHz": {"HSE06": -5.48, "DD-PBE0": -5.48, "r²SCAN": -5.84, "PBEsol": -5.82}, "η_in_HSE06": 0.06}, {"nucleus": "¹⁴N", "count": 1, "place_Å": "1.13 0.63 1.91", "from_the_nearest_atom_with_the_most_spin_Å": 2.31, "neighbours": "2 Si at 1.64 Å", "spin_on_each_atom": {"HSE06": 0.188, "DD-PBE0": 0.188, "r²SCAN": 0.192, "PBEsol": 0.185}, "spin_in_its_sphere_in_HSE06": {"s": 0.018, "p": 0.123}, "isotropic_a_MHz": {"HSE06": 46.0, "DD-PBE0": 46.0, "r²SCAN": 48.0, "PBEsol": 39.9}, "core's_part_of_a_in_HSE06_MHz": -8.12, "axial_b_MHz": {"HSE06": 8.93, "DD-PBE0": 8.9, "r²SCAN": 9.08, "PBEsol": 8.29}, "principal_values_in_HSE06_MHz": [63.9, 37.4, 36.9], "axis_of_b_in_HSE06": "0.46 0.23 0.86", "quadrupole_coupling_eQVzz/h_MHz": {"HSE06": -1.53, "DD-PBE0": -1.53, "r²SCAN": -1.48, "PBEsol": -1.42}, "η_in_HSE06": 0.34}, {"nucleus": "²⁹Si", "count": 1, "place_Å": "0.15 0.08 -2.63", "from_the_nearest_atom_with_the_most_spin_Å": 2.63, "neighbours": "4 N at 1.71 to 1.77 Å", "spin_on_each_atom": {"HSE06": 0.014, "DD-PBE0": 0.014, "r²SCAN": 0.015, "PBEsol": 0.015}, "spin_in_its_sphere_in_HSE06": {"s": 0.003, "p": 0.006, "d": 0.003}, "isotropic_a_MHz": {"HSE06": -30.5, "DD-PBE0": -30.6, "r²SCAN": -33.0, "PBEsol": -33.1}, "axial_b_MHz": {"HSE06": -2.47, "DD-PBE0": -2.48, "r²SCAN": -2.49, "PBEsol": -2.31}, "principal_values_in_HSE06_MHz": [-35.4, -28.2, -27.8], "axis_of_b_in_HSE06": "0.55 0.42 0.72"}, {"nucleus": "¹⁴N", "count": 1, "place_Å": "-0.04 -1.40 0.18", "from_the_nearest_atom_with_the_most_spin_Å": 1.41, "neighbours": "1 N at 1.41 Å and 2 Si at 1.79 to 1.82 Å", "spin_on_each_atom": {"HSE06": 0.135, "DD-PBE0": 0.135, "r²SCAN": 0.134, "PBEsol": 0.141}, "spin_in_its_sphere_in_HSE06": {"s": 0.003, "p": 0.083}, "isotropic_a_MHz": {"HSE06": 5.25, "DD-PBE0": 5.1, "r²SCAN": 7.74, "PBEsol": 3.57}, "core's_part_of_a_in_HSE06_MHz": -6.97, "axial_b_MHz": {"HSE06": 7.95, "DD-PBE0": 7.94, "r²SCAN": 7.89, "PBEsol": 7.51}, "principal_values_in_HSE06_MHz": [21.1, -2.96, -2.43], "axis_of_b_in_HSE06": "0.20 0.35 0.91", "quadrupole_coupling_eQVzz/h_MHz": {"HSE06": 5.63, "DD-PBE0": 5.64, "r²SCAN": 5.65, "PBEsol": 5.24}, "η_in_HSE06": 0.62}, {"nucleus": "²⁹Si", "count": 1, "place_Å": "-2.20 1.26 -1.20", "from_the_nearest_atom_with_the_most_spin_Å": 2.8, "neighbours": "4 N at 1.71 to 1.79 Å", "spin_on_each_atom": {"HSE06": 0.007, "DD-PBE0": 0.007, "r²SCAN": 0.008, "PBEsol": 0.008}, "spin_in_its_sphere_in_HSE06": {"s": 0.002, "p": 0.004, "d": 0.002}, "isotropic_a_MHz": {"HSE06": -16.1, "DD-PBE0": -16.2, "r²SCAN": -16.9, "PBEsol": -17.3}, "axial_b_MHz": {"HSE06": -1.78, "DD-PBE0": -1.78, "r²SCAN": -1.74, "PBEsol": -1.62}, "principal_values_in_HSE06_MHz": [-19.6, -14.4, -14.2], "axis_of_b_in_HSE06": "0.42 -0.55 0.72"}, {"nucleus": "²⁹Si", "count": 1, "place_Å": "-2.09 1.22 1.75", "from_the_nearest_atom_with_the_most_spin_Å": 2.99, "neighbours": "4 N at 1.71 to 1.85 Å", "spin_on_each_atom": {"HSE06": 0.01, "DD-PBE0": 0.01, "r²SCAN": 0.011, "PBEsol": 0.012}, "spin_in_its_sphere_in_HSE06": {"s": 0.001, "p": 0.004, "d": 0.001}, "isotropic_a_MHz": {"HSE06": -13.2, "DD-PBE0": -13.2, "r²SCAN": -15.1, "PBEsol": -16.5}, "axial_b_MHz": {"HSE06": -1.77, "DD-PBE0": -1.78, "r²SCAN": -1.82, "PBEsol": -1.82}, "principal_values_in_HSE06_MHz": [-16.7, -11.5, -11.3], "axis_of_b_in_HSE06": "0.79 -0.15 -0.60"}, {"nucleus": "²⁹Si", "count": 1, "place_Å": "2.31 1.60 -1.03", "from_the_nearest_atom_with_the_most_spin_Å": 3.0, "neighbours": "4 N at 1.71 to 1.83 Å", "spin_on_each_atom": {"HSE06": 0.007, "DD-PBE0": 0.007, "r²SCAN": 0.008, "PBEsol": 0.009}, "spin_in_its_sphere_in_HSE06": {"s": 0.001, "p": 0.003, "d": 0.001}, "isotropic_a_MHz": {"HSE06": -12.1, "DD-PBE0": -12.2, "r²SCAN": -14.1, "PBEsol": -16.3}, "axial_b_MHz": {"HSE06": -1.55, "DD-PBE0": -1.56, "r²SCAN": -1.58, "PBEsol": -1.62}, "principal_values_in_HSE06_MHz": [-15.2, -10.6, -10.5], "axis_of_b_in_HSE06": "0.67 0.67 -0.34"}, {"nucleus": "²⁹Si", "count": 1, "place_Å": "-1.63 -2.21 0.29", "from_the_nearest_atom_with_the_most_spin_Å": 2.76, "neighbours": "4 N at 1.72 to 1.79 Å", "spin_on_each_atom": {"HSE06": 0.009, "DD-PBE0": 0.009, "r²SCAN": 0.009, "PBEsol": 0.01}, "spin_in_its_sphere_in_HSE06": {"s": 0.001, "p": 0.002, "d": 0.003}, "isotropic_a_MHz": {"HSE06": -4.4, "DD-PBE0": -4.45, "r²SCAN": -5.18, "PBEsol": -6.25}, "axial_b_MHz": {"HSE06": -1.51, "DD-PBE0": -1.51, "r²SCAN": -1.54, "PBEsol": -1.47}, "principal_values_in_HSE06_MHz": [-7.41, -3.25, -2.54], "axis_of_b_in_HSE06": "0.81 0.34 -0.49"}], "agreement_between_methods": {"about": "Each is against HSE06. The overlap is 1 − Σ|s − s′|/Σ(|s| + |s′|) over all atoms, and is 1 where their spins are the same. The counts and the mean are over the shells above that have a principal value of 5 MHz or more in HSE06, and the mean is of the changes' sizes, in the principal value whose axis lies nearest to that of HSE06's largest. DD-PBE0 has nearly HSE06's share of exact exchange in this host, so their agreement is little test.", "DD-PBE0": {"overlap_of_the_atoms'_spins": 1.0, "shells_with_the_same_sign_of_a": "8 of 8", "same_strongest_shell": true, "mean_change_in_the_largest_principal_value_percent": 1}, "r²SCAN": {"overlap_of_the_atoms'_spins": 0.97, "shells_with_the_same_sign_of_a": "8 of 8", "same_strongest_shell": true, "mean_change_in_the_largest_principal_value_percent": 8}, "PBEsol": {"overlap_of_the_atoms'_spins": 0.92, "shells_with_the_same_sign_of_a": "8 of 8", "same_strongest_shell": true, "mean_change_in_the_largest_principal_value_percent": 16}}, "host_crystal": {"space_group": "P6_3/m", "primitive_cell_Å": ["0.0000 0.0000 -2.9061", "3.8027 -6.5865 0.0000", "-7.6055 0.0000 0.0000"], "supercell_matrix": [[0, 2, 1], [0, 1, -1], [-4, -1, 0]], "nearest_image_Å": 13.2}, "run_times": ["a rough start in PBEsol or PBEsol+U, an HSE06 relaxation, and the couplings in HSE06 and then in the three other methods, in VASP (168 atoms): 5,241 s on 16 vCPUs (AMD EPYC)."]}